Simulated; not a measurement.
{"formula": "C8H15NO2", "space_group": "P-1", "property": "refractive index and optical absorption", "method": {"name": "r²SCAN+rVV10 by independent particles, moved to HSE06's gap, without excitons, local fields, phonons or spin–orbit coupling", "program": "dft", "known_error": "In our tests on three crystals of molecules or rare-gas atoms the refractive index was 6 to 9% too high, partly because their relaxed cells are denser than the measured ones."}, "notes": ["The onsets rest on HSE06's gap, which is too narrow in such crystals, and leave out excitons, which lower a real edge and so take back much of that error, or reverse it. In our two tests, that gap lay 0.3 and 0.4 eV above the measured edge of absorption.", "Coordinates of k are in the reciprocal axes of the conventional cell.", "The remaining notes are on the crystal's structure and ground state.", "In a crystal of molecules, the gap in r²SCAN+rVV10 was typically 35 to 45% narrower than by G₀W₀ in our tests."], "values": {"refractive_index_at_long_wavelengths": 1.62, "electronic_permittivity": 2.63, "refractive_index_at_589_nm": 1.63, "refractive_index_at_589_nm_by_polarisation": {"at 54° from b": 1.59, "at 50° from c": 1.64, "at 48° from c": 1.67}, "birefringence_at_long_wavelengths": 0.075, "birefringence_at_589_nm": 0.08, "abbe_number": 69, "onset_of_direct_absorption_at_1_per_μm_eV": 6.9, "onset_above_band_gap_eV": 0.15, "onset_of_direct_absorption_at_10_per_μm_eV": 7.67, "direct_absorption_at_589_nm_per_μm": 0, "efficiency_of_an_ideal_solar_cell_0.5_μm_thick_by_direct_absorption_percent": 0.0}, "structure": {"cell": {"a": 5.037, "b": 6.209, "c": 13.033, "alpha": 99.02, "beta": 97.12, "gamma": 107.38}, "sites": [["C", "2i", 0.0802, 0.2591, 0.4243], ["C", "2i", 0.1358, 0.7399, 0.8124], ["C", "2i", 0.1731, 0.3378, 0.2431], ["C", "2i", 0.1945, 0.1516, 0.8885], ["C", "2i", 0.2103, 0.4363, 0.3606], ["C", "2i", 0.2389, 0.8604, 0.6096], ["C", "2i", 0.3277, 0.0549, 0.7076], ["C", "2i", 0.3085, 0.9924, 0.817], ["H", "2i", 0.0069, 0.7519, 0.9604], ["H", "2i", 0.0824, 0.5114, 0.9108], ["H", "2i", 0.1258, 0.3445, 0.5076], ["H", "2i", 0.1168, 0.5753, 0.3697], ["H", "2i", 0.2004, 0.1676, 0.6965], ["H", "2i", 0.1848, 0.127, 0.4192], ["H", "2i", 0.242, 0.6304, 0.7723], ["H", "2i", 0.2547, 0.1927, 0.2307], ["H", "2i", 0.2968, 0.4708, 0.2058], ["H", "2i", 0.3188, 0.9374, 0.5448], ["H", "2i", 0.344, 0.7319, 0.6191], ["H", "2i", 0.3516, 0.7584, 0.9642], ["H", "2i", 0.4359, 0.5184, 0.3933], ["H", "2i", 0.5481, 0.1568, 0.711], ["H", "2i", 0.522, 0.016, 0.8575], ["O", "2i", 0.0136, 0.2305, 0.8482], ["O", "2i", 0.2853, 0.1893, 0.9872], ["N", "2i", 0.1462, 0.6909, 0.9212]], "relaxed_in": "r²SCAN+rVV10", "starting_structure": "a measured one from the Crystallography Open Database"}, "ground_state": {"method": "r²SCAN+rVV10", "program": "dft", "energy_above_hull_meV_per_atom": 76, "magnetic_order": "none"}, "notes_on_the_results": {"notes": ["Every transition is moved up by 1.30 eV, which makes the least direct gap 6.80 eV, as in HSE06. The band gap in HSE06 is 6.75 eV, and without phonons nothing is absorbed between the two.", "The transition across r²SCAN+rVV10's least direct gap, at a point near k = (0.27, −0.09, 0.13), is weak: its Kane energy 2|p|²/m is 0.02 eV, as a mean over polarisations. The first transition at that point whose mean Kane energy is 1 eV or more lies 0.97 eV higher.", "Some polarisation reaches 1 per μm at 6.88 eV, and at 7.07 eV all of them do, a spread of 0.19 eV. The first polarisation lies at 35° from b and the last at 35° from a, 86° apart. In between, the strongest absorption falls back to 1.3 per μm, at 7.00 eV.", "Up to 14 eV, the mean ε₂, smoothed by 0.1 eV, has a peak of 2.2 at 7.9 eV.", "The remaining notes are on the crystal's structure and ground state.", "Its volume ends 7% smaller than in the measured structure from which it began. The calculation leaves out thermal and zero-point expansion."]}, "run_times": {"this_property": ["HSE06 single point with band energies (52 atoms, 18 k-points, bands at 9 k-points): 39 s on 16 vCPUs (Intel Xeon).", "r²SCAN+rVV10 single point with independent-particle optics (52 atoms, 48 k-points, 24-point k-mesh for the optics, 176 bands, k·p interpolation between the k-points): 51 s on 16 vCPUs (Intel Xeon).", "r²SCAN+rVV10 single point with independent-particle optics (52 atoms, 48 k-points, 1 k-point for the optics, 81 empty bands): 39 s on 16 vCPUs (Intel Xeon).", "Together these used 34 vCPU-minutes."]}}